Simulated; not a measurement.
{"formula": "La2Sn2O7", "space_group": "Fd-3m", "property": "orbital make-up of the electronic states", "method": {"name": "r²SCAN, with Löwdin's projections of the states", "program": "our DFT code", "known_error": "In our tests on 61 crystals, our DFT code and VASP agreed within 0.05 eV on a centre and 1 point on a share nine times in ten, but another choice of orbitals often changes a share by 10 to 60% of itself, and typically moves a centre by 0.1 eV, or by 0.3 for an early metal's d and 0.7 for a metal's p."}, "notes": ["Our DFT code projects the states on free atoms' orbitals, made orthogonal by Löwdin's method, and our own script averages over energy, so counts and shares are approximate.", "A shell's centre is the mean energy of the middle 80% of its filled states, over all its element's atoms, and its marks are the means around their 10% and 90% points. Its count includes its share of the bonds, so a formally empty shell has one too.", "What a shell has below the lowest energy that is counted, as in the 2s bands of N, O and F, is left out, so its count can be short.", "Energies are from the valence-band top, and states are counted down to −12 eV, or −17 for Sn 5s. A shell may have gaps between its marks, so its centre is a mean and needn't be a level. Weight in a distant band can pull a mark far out, and the centre too.", "The shares of the highest filled and the lowest empty state are means over any states that are degenerate with them. Those within 0.3 eV can differ, since a flatter band nearby can outweigh that state.", "The d shell of La is wide enough to take in part of the neighbours' states, so its weight in the filled states can be too high.", "The f shell of La is empty in the free atom, so its count is mixed in from other states, and its weight in the filled states depends much on the projection.", "These states are calculated without spin–orbit coupling, which would split Sn 5p.", "The remaining notes are on the crystal's structure and ground state.", "The gap in r²SCAN is typically 20 to 30% too narrow, by our tests."], "caution": "Some of these results are doubtful; see the notes after them.", "structure": {"origin_choice": 2, "cell": {"a": 10.728}, "sites": [["La", "16c", 0, 0, 0], ["Sn", "16d", 0.5, 0.5, 0.5], ["O", "8a", 0.125, 0.125, 0.125], ["O", "48f", 0.4201, 0.125, 0.125]], "relaxed_in": "r²SCAN", "starting_structure": "a calculated one from the Materials Project"}, "values": {"filled_shells": {"La 5d": {"electrons_per_atom": 1.1, "centre_eV": -2.15, "lower_mark_eV": -3.6, "upper_mark_eV": -0.9}, "La 4f": {"electrons_per_atom": 0.2, "centre_eV": -1.32, "lower_mark_eV": -3.0, "upper_mark_eV": -0.4}, "Sn 5s": {"electrons_per_atom": 0.7, "centre_eV": -5.84, "lower_mark_eV": -8.3, "upper_mark_eV": -3.6}, "Sn 5p": {"electrons_per_atom": 0.9, "centre_eV": -3.23, "lower_mark_eV": -4.7, "upper_mark_eV": -1.7}, "O 2p": {"electrons_per_atom": 4.9, "centre_eV": -1.7, "lower_mark_eV": -4.2, "upper_mark_eV": -0.5}}, "shares_within_0.3_eV_of_the_valence_band_top_percent": {"O 2p": 95, "La 5d": 1, "La 4f": 1, "the rest": 2}, "shares_within_0.3_eV_of_the_conduction_band_bottom_percent": {"Sn 5s": 36, "O 2p": 20, "La 5d": 2, "the rest": 42}, "shares_of_the_highest_filled_state_percent": {"O 2p": 96, "La 5d": 1, "the rest": 2}, "shares_of_the_lowest_empty_state_percent": {"Sn 5s": 35, "O 2p": 17, "La 5d": 2, "the rest": 46}}, "ground_state": {"method": "r²SCAN", "program": "our DFT code", "energy_above_hull_meV_per_atom": 0, "magnetic_order": "none"}, "notes_on_the_results": {"notes": ["The rest of the states lies in shells that aren't named, such as most elements' outer s, or in no orbital, as between the atoms. At the conduction-band bottom it is so large that the named shells are a poor description. Most metals' empty p shells aren't projected on, so their neighbours' counts and shares take in part of that weight."]}, "run_times": {"this_property": ["Our DFT code, r²SCAN single point with density of states (22 atoms, 4×4×4 k-mesh, 9×9×9 k-mesh for the density of states): 18 s on 16 vCPUs (AMD EPYC)."]}}